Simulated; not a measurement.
{"formula": "HfCo2P2", "space_group": "I4/mmm", "property": "altermagnetism and spin splitting", "method": {"name": "r²SCAN", "program": "dft", "known_error": "Its classing of a given order agreed with a second analysis for all 137 antiferromagnets in our tests, so it is as sure as the calculated order and structure."}, "notes": ["The values leave out spin–orbit coupling.", "The remaining notes are on the crystal's structure and ground state.", "r²SCAN puts the magnetic metals Cr, Fe and Co too low in energy beside many of their compounds, so one that has been made can seem unstable, most of all where that element is among its competing phases.", "r²SCAN can give a metal moments that are too large, or that the real one lacks, and can choose the wrong order."], "structure": {"cell": {"a": 3.679, "c": 9.204}, "sites": [["Hf", "2a", 0, 0, 0], ["Co", "4d", 0, 0.5, 0.25], ["P", "4e", 0, 0, 0.379]], "relaxed_in": "r²SCAN", "starting_structure": "a calculated one from the Alexandria database"}, "values": {"is_altermagnet": false, "largest_spin_moment_within_a_sphere_μB": 0.76}, "ground_state": {"method": "r²SCAN", "program": "dft", "energy_above_hull_meV_per_atom": 61, "magnetic_order": "antiferromagnetic"}, "notes_on_the_results": {"notes": ["In the calculated order, spins are parallel out to 3.68 Å, and opposed in all of the Co–Co pairs at 4.60 Å and in none at 5.20 Å. The real crystal's pattern can be another.", "It isn't an altermagnet, since a translation takes one spin's atoms to the other's, which makes the two spins' bands the same at every k-point. None of the orders that were searched is one."]}}